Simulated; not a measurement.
{"formula": "Mn2Br3F", "space_group": "C2/m", "property": "refractive index and optical absorption", "method": {"name": "r²SCAN+U+rVV10 by independent particles, moved to HSE06's gap, without excitons, local fields, phonons or spin–orbit coupling", "program": "dft", "known_error": "We have no test on magnets, and in our tests on 54 other crystals with direct gaps over 1.2 eV, it missed the refractive index measured below the gap by 3% on average."}, "notes": ["In a magnet one shift for all transitions is crude, and those within an ion's own shell, which colour many such crystals, are missing. Local fields would lower the index and the absorption most for light polarised perpendicular to its layers. In our tests on four layered semiconductors, that index less the one within the layers was 0.2 to 0.6 too high, so a large birefringence may be half the real one, and a small one many times too small or of the wrong sign.", "The onsets share the error of HSE06's gap. We have no test on such salts of divalent manganese, and in our tests on ten ionic halides without moments, to which it gave 4 to 6 eV, HSE06 was 1.1 to 2.6 eV narrower than the measured band gap.", "The remaining notes are on the crystal's structure and ground state.", "In our tests on five chlorides and bromides, the gap in r²SCAN with a U was up to 1.5 eV too narrow. We have tested no fluoride, whose gap may be several eV too narrow.", "r²SCAN+U+rVV10 can choose the wrong magnetic order, or give one to a crystal that really has none."], "structure": {"cell": {"a": 16.875, "b": 3.739, "c": 12.068, "beta": 124.49}, "sites": [["Mn", "4i", 0.2177, 0, 0.0996], ["Mn", "4i", 0.2781, 0, 0.6516], ["Br", "4i", 0.0996, 0, 0.1809], ["Br", "4i", 0.3519, 0, 0.5035], ["Br", "4i", 0.373, 0, 0.099], ["F", "4i", 0.235, 0, 0.7849]], "relaxed_in": "r²SCAN+U+rVV10 (U = 1.7 eV on Mn)", "starting_structure": "a calculated one from the Alexandria database"}, "values": {"refractive_index_at_long_wavelengths": 1.8, "electronic_permittivity": 3.25, "refractive_index_at_589_nm": 1.84, "refractive_index_at_589_nm_by_polarisation": {"at 23° from c": 1.83, "at 12° from a": 1.84, "along b": 1.85}, "birefringence_at_long_wavelengths": 0.019, "birefringence_at_589_nm": 0.021, "abbe_number": 32, "onset_of_direct_absorption_at_1_per_μm_eV": 4.92, "onset_above_band_gap_eV": 0.56, "onset_of_direct_absorption_at_10_per_μm_eV": 5.54, "direct_absorption_at_589_nm_per_μm": 0, "efficiency_of_an_ideal_solar_cell_0.5_μm_thick_by_direct_absorption_percent": 0.0}, "ground_state": {"method": "r²SCAN+U+rVV10", "program": "dft", "energy_above_hull_meV_per_atom": 47, "magnetic_order": "antiferromagnetic"}, "notes_on_the_results": {"notes": ["Every transition is moved up by 0.67 eV, which makes the least direct gap 4.37 eV, as in HSE06. That is also its band gap, to within 0.02 eV.", "The transition across r²SCAN+U+rVV10's least direct gap, at Γ, is forbidden or nearly so: its Kane energy 2|p|²/m is under 0.01 eV. The first transition at that point whose mean Kane energy is 1 eV or more lies 1.15 eV higher.", "Direct absorption that is under 1 per μm, but can still matter in a thick piece, begins at the least direct gap of 4.37 eV.", "Some polarisation reaches 1 per μm at 4.77 eV, and at 5.02 eV all of them do, a spread of 0.25 eV. The first polarisation lies at 49° from c and the last at 16° from a, 60° apart. In between, the strongest absorption falls back to 1.2 per μm, at 4.84 eV.", "Up to 11 eV, the mean ε₂, smoothed by 0.1 eV, has peaks of 3.9 at 7.0 eV, 4.3 at 8.3 eV and 4.0 at 9.5 eV."]}, "run_times": {"this_property": ["HSE06 single point with band energies (12 atoms, 24 k-points, bands at 4 k-points, spin-polarised): 28 s on 16 vCPUs (AMD EPYC).", "r²SCAN+U+rVV10 single point with independent-particle optics (12 atoms, 120 k-points, 60-point k-mesh for the optics, 135 bands, k·p interpolation between the k-points, spin-polarised): 96 s on 16 vCPUs (Intel Xeon).", "r²SCAN+U+rVV10 single point with independent-particle optics (12 atoms, 120 k-points, 1 k-point for the optics, 49 empty bands, spin-polarised): 2.2 min on 16 vCPUs (Intel Xeon).", "Together these used 68 vCPU-minutes."]}}